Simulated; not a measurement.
{"formula": "Sr5V3O12(O2)", "space_group": "P6_3/m", "property": "electric field gradients and quadrupole couplings", "method": {"name": "r²SCAN", "program": "dft", "known_error": "In our tests on 74 crystals, none a known magnet or with a U, 83 quadrupole couplings lay typically 10% from the measured ones, but small ones can be far off, and in four salts with nearly degenerate d orbitals Fe's Mössbauer splittings were mostly 1.6 to 3 times too large."}, "notes": ["The gradients are for atoms at rest. Vzz is the tensor's principal value of largest size. A coupling is the size of eQVzz/h, for the isotope's tabulated quadrupole moment Q (Stone, IAEA, INDC(NDS)-0833, 2021). A site's number counts its element's sites in the structure's order.", "The gradients are those of the magnetic state, whose order, uneven filling of the orbitals or slight distortion can give a site a gradient or an asymmetry that the structure's symmetry forbids. Where it makes a site's atoms differ, the largest is given. An NQR line leaves out the hyperfine field of that order, which would split it.", "The remaining notes are on the crystal's structure and ground state.", "r²SCAN can give a metal moments that are too large, or that the real one lacks, and can choose the wrong order."], "caution": "The crystal's structure or ground state is in some doubt; see the notes after the results.", "values": {"sites": {"Sr1": {"Vzz_1e21_V_per_m2": -5.82, "asymmetry": 0.0, "isotope": "87Sr", "quadrupole_coupling_size_MHz": 42.9, "highest_NQR_line_MHz": 7.15}, "Sr2": {"Vzz_1e21_V_per_m2": -5.59, "asymmetry": 0.14, "isotope": "87Sr", "quadrupole_coupling_size_MHz": 41.3, "highest_NQR_line_MHz": 6.86}, "V": {"Vzz_1e21_V_per_m2": -2.39, "asymmetry": 0.19, "Vzz_axis": "at right angles to c (towards a neighbouring O)", "isotope": "51V", "quadrupole_coupling_size_MHz": 3.0, "highest_NQR_line_MHz": 0.641}, "O1": {"Vzz_1e21_V_per_m2": 22.1, "asymmetry": 0.0, "isotope": "17O", "quadrupole_coupling_size_MHz": 13.7, "highest_NQR_line_MHz": 4.11}, "O2": {"Vzz_1e21_V_per_m2": -1.35, "asymmetry": 0.73, "isotope": "17O", "quadrupole_coupling_size_MHz": 0.836, "highest_NQR_line_MHz": 0.232}, "O3": {"Vzz_1e21_V_per_m2": 1.52, "asymmetry": 0.12, "isotope": "17O", "quadrupole_coupling_size_MHz": 0.944, "highest_NQR_line_MHz": 0.282}, "O4": {"Vzz_1e21_V_per_m2": -1.45, "asymmetry": 0.45, "isotope": "17O", "quadrupole_coupling_size_MHz": 0.898, "highest_NQR_line_MHz": 0.26}}}, "structure": {"cell": {"a": 10.075, "c": 7.379}, "sites": [["Sr", "4f", "1/3", "2/3", 0.0013], ["Sr", "6h", 0.0067, 0.2504, 0.25], ["V", "6h", 0.4015, 0.3695, 0.25], ["O", "4e", 0, 0, 0.0897], ["O", "6h", 0.1637, 0.68, 0.25], ["O", "6h", 0.5286, 0.127, 0.25], ["O", "12i", 0.0937, 0.3457, 0.5663]], "relaxed_in": "r²SCAN", "starting_structure": "a guess, made by putting other elements into another crystal's structure, and relaxing or resizing it with learned potentials"}, "ground_state": {"method": "r²SCAN", "program": "dft", "energy_above_hull_meV_per_atom": 0, "magnetic_order": "ferromagnetic", "kind_of_order_is_decided_in_this_method": false}, "notes_on_the_results": {"notes": ["By Löwdin's projections, V's d orbitals hold 3.31 electrons, and dxy + dx²−y² − (dxz + dyz)/2 − dz² is −0.01, with z along the axis of Vzz. These counts move charge from anions to cations, so they compare only between sites with like neighbours, and to about 0.03 electron. A positive imbalance makes Vzz more positive, but uneven p orbitals, which aren't counted, often outweigh it.", "The remaining notes are on the crystal's structure and ground state.", "The magnetic order is undecided, since the runs disagree on how the lowest states rank.", "The crystal's O₂ or O₃ groups have unpaired electrons, which r²SCAN spreads into a band. The superoxides of K, Rb and Cs are really insulators (Kováčik et al., 2012, arXiv:1206.1423), and this crystal may well be one too."]}, "run_times": {"this_property": ["r²SCAN single point with electric field gradients (44 atoms, 175 k-points, spin-polarised): 64 s on 16 vCPUs (AMD EPYC).", "r²SCAN single point (44 atoms, 175 k-points, spin-polarised): 73 s on 16 vCPUs (AMD EPYC).", "Together these used 37 vCPU-minutes."]}}